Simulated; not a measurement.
{"material": "Si₀.₉₀₆₂₅Ge₀.₀₉₃₇₅/Si₀.₆₈₇₅Ge₀.₃₁₂₅ on Si(001)", "family": "junctions of silicon, germanium and tin", "design": {"substrate": "Si", "face": "001", "first": "Si0.90625Ge0.09375", "second": "Si0.6875Ge0.3125"}, "junction": "Si₀.₉₀₆₂₅Ge₀.₀₉₃₇₅/Si₀.₆₈₇₅Ge₀.₃₁₂₅ on Si(001)", "substrate": "Si", "face": "001", "method": "VASP. Each layer is strained to the substrate's lattice and relaxed in r²SCAN+rVV10. Its band edges are HSE06's, plus the shift that spin–orbit coupling gives the valence edge in r²SCAN. A superlattice of the two, relaxed in r²SCAN, lines them up. An alloy's conduction edge is the centre of its lowest unfolded valley. Its valence edge comes from the centre of its cell's three top levels, split again by the standard three-band formula, with its parents' calculated splitting under this strain and the cell's own strength of spin–orbit coupling.", "check_against_measurements": {"summary": "Against 19 measured junctions on (001), the barrier for holes missed by 0.10 eV on average, which passed narrowly. Most were measured by only one laboratory each, 17 have pure silicon as one side, and only three differ in tin, by up to 10%. The four barriers for electrons all join silicon to alloys with at most 35% germanium, so those in germanium-rich or tin alloys are unchecked, as are junctions of germanium with its tin alloys, the (110) face and the gaps.", "properties": {"barrier for holes": {"bar": "met", "least_change_taken_as_resolved": "0.2 eV"}, "barrier for electrons": {"bar": "missed, with only four measured junctions against the six needed, though those were 0.05 eV off on average", "least_change_taken_as_resolved": "0.2 eV"}}}, "limits": "The atoms are at rest and the interfaces abrupt. Each layer is taken as coherent and uniform, whether or not it could be grown so. This method's gaps are mostly too small, by up to about 0.3 eV in cubic III–V compounds, 0.5 in cubic II–VI ones and 0.9 in ZnO, so it can close a narrow gap that is really open. Against the centre of the top levels in cells of 256 atoms, in r²SCAN without spin–orbit coupling, an alloy's valence edge was mostly within 0.04 eV, but up to 0.12 too low in alloys of very unlike anions, whose highest, partly localised level lay up to 0.18 above it. The small cell also mixes the valleys, so the conduction edge can lie 0.3 eV above the cell's lowest level, and is then uncertain by about 0.1.", "definition": "A barrier is the step in energy that a carrier meets in passing from the first layer into the second, as the mean of the superlattice's two interfaces. For electrons it is the second layer's conduction edge less the first's, and for holes the first layer's valence edge less the second's.", "barriers_eV": {"HSE06": {"electrons": 0.076, "holes": -0.207}, "HSE06 with spin–orbit coupling": {"electrons": 0.076, "holes": -0.226}}, "alignment_as_calculated": "of type II, with electrons in the first layer and holes in the second, whose edges lie 0.82 eV apart, though its smaller barrier is near enough to zero for the method's error to change the type", "first_layer": {"material": "Si0.90625Ge0.09375", "cell": "one special quasirandom structure of 32 atoms", "unstrained_a_by_Vegards_law_A": 5.452, "mean_strain_in_plane_percent": -0.37, "strain_along_growth_axis_percent": 0.22, "mean_tensile_stress_in_plane_GPa": -0.6, "mean_bond_lengths_A": {"Ge–Ge": 2.423, "Si–Ge": 2.382, "Si–Si": 2.351}, "band_gap_eV": {"HSE06": 1.071, "HSE06 with spin–orbit coupling": 1.046}, "HSE06_valleys_above_conduction_edge_eV": {"Δ": [0.0, 0.0, 0.05], "X": [0.09, 0.13, 0.15], "L": [1.01, 1.01, 1.02, 1.01], "Γ": [2.14]}, "splitting_of_top_two_valence_bands_from_its_parents_under_this_strain_eV": 0.025, "small_cells_own_highest_level_above_the_valence_edge_eV": 0.0, "structure_before_relaxing": {"cell_A": [[7.682, 0.0, 0.0], [0.0, 7.682, 0.0], [0.0, 0.0, 10.942]], "symbols": ["Si", "Si", "Si", "Si", "Si", "Si", "Si", "Si", "Si", "Si", "Si", "Si", "Si", "Si", "Si", "Si", "Si", "Si", "Si", "Si", "Si", "Si", "Ge", "Si", "Si", "Si", "Si", "Si", "Si", "Ge", "Si", "Ge"], "positions_A": [[0.0, 0.0, 0.684], [1.92, 0.0, 2.052], [1.92, 1.92, 3.419], [0.0, 1.92, 4.787], [0.0, 0.0, 6.155], [1.92, 0.0, 7.522], [1.92, 1.92, 8.89], [0.0, 1.92, 10.258], [0.0, 3.841, 0.684], [1.92, 3.841, 2.052], [1.92, 5.762, 3.419], [0.0, 5.762, 4.787], [0.0, 3.841, 6.155], [1.92, 3.841, 7.522], [1.92, 5.762, 8.89], [0.0, 5.762, 10.258], [3.841, 0.0, 0.684], [5.762, 0.0, 2.052], [5.762, 1.92, 3.419], [3.841, 1.92, 4.787], [3.841, 0.0, 6.155], [5.762, 0.0, 7.522], [5.762, 1.92, 8.89], [3.841, 1.92, 10.258], [3.841, 3.841, 0.684], [5.762, 3.841, 2.052], [5.762, 5.762, 3.419], [3.841, 5.762, 4.787], [3.841, 3.841, 6.155], [5.762, 3.841, 7.522], [5.762, 5.762, 8.89], [3.841, 5.762, 10.258]]}, "structure_after_relaxing": {"cell_A": [[7.682, 0.0, 0.0], [0.0, 7.682, 0.0], [0.0, 0.0, 10.928]], "symbols": ["Si", "Si", "Si", "Si", "Si", "Si", "Si", "Si", "Si", "Si", "Si", "Si", "Si", "Si", "Si", "Si", "Si", "Si", "Si", "Si", "Si", "Si", "Ge", "Si", "Si", "Si", "Si", "Si", "Si", "Ge", "Si", "Ge"], "positions_A": [[0.007, -0.002, 0.692], [1.917, 0.0, 2.059], [1.917, 1.917, 3.415], [0.004, 1.916, 4.776], [0.004, -0.001, 6.138], [1.917, 0.003, 7.509], [1.92, 1.92, 8.88], [0.028, 1.918, 10.27], [0.004, 3.845, 0.687], [1.917, 3.841, 2.059], [1.921, 5.765, 3.41], [0.007, 5.765, 4.77], [0.028, 3.84, 6.117], [1.917, 3.838, 7.508], [1.897, 5.762, 8.858], [0.005, 5.766, 10.248], [3.834, 0.02, 0.713], [5.765, 0.004, 2.054], [5.765, 1.921, 3.42], [3.837, 1.916, 4.777], [3.837, -0.004, 6.143], [5.765, -0.02, 7.489], [5.761, 1.895, 8.902], [3.812, 1.917, 10.271], [3.837, 3.821, 0.708], [5.765, 3.837, 2.054], [5.761, 5.761, 3.414], [3.834, 5.765, 4.771], [3.813, 3.844, 6.122], [5.765, 3.863, 7.487], [5.786, 5.786, 8.878], [3.838, 5.765, 10.249]]}}, "second_layer": {"material": "Si0.6875Ge0.3125", "cell": "one special quasirandom structure of 32 atoms", "unstrained_a_by_Vegards_law_A": 5.5, "mean_strain_in_plane_percent": -1.24, "strain_along_growth_axis_percent": 0.69, "mean_tensile_stress_in_plane_GPa": -2.0, "mean_bond_lengths_A": {"Ge–Ge": 2.417, "Si–Ge": 2.381, "Si–Si": 2.345}, "band_gap_eV": {"HSE06": 0.94, "HSE06 with spin–orbit coupling": 0.896}, "HSE06_valleys_above_conduction_edge_eV": {"Δ": [0.0, 0.0, 0.15], "X": [0.12, 0.11, 0.25], "L": [0.8, 0.81, 0.81, 0.8], "Γ": [2.15]}, "splitting_of_top_two_valence_bands_from_its_parents_under_this_strain_eV": 0.064, "small_cells_own_highest_level_above_the_valence_edge_eV": -0.001, "structure_before_relaxing": {"cell_A": [[7.682, 0.0, 0.0], [0.0, 7.682, 0.0], [0.0, 0.0, 11.129]], "symbols": ["Si", "Si", "Ge", "Si", "Ge", "Si", "Si", "Si", "Si", "Si", "Si", "Si", "Si", "Ge", "Si", "Si", "Ge", "Si", "Ge", "Si", "Si", "Si", "Si", "Si", "Si", "Ge", "Ge", "Ge", "Ge", "Ge", "Si", "Si"], "positions_A": [[0.0, 0.0, 0.696], [1.92, 0.0, 2.087], [1.92, 1.92, 3.478], [0.0, 1.92, 4.869], [0.0, 0.0, 6.26], [1.92, 0.0, 7.651], [1.92, 1.92, 9.043], [0.0, 1.92, 10.434], [0.0, 3.841, 0.696], [1.92, 3.841, 2.087], [1.92, 5.762, 3.478], [0.0, 5.762, 4.869], [0.0, 3.841, 6.26], [1.92, 3.841, 7.651], [1.92, 5.762, 9.043], [0.0, 5.762, 10.434], [3.841, 0.0, 0.696], [5.762, 0.0, 2.087], [5.762, 1.92, 3.478], [3.841, 1.92, 4.869], [3.841, 0.0, 6.26], [5.762, 0.0, 7.651], [5.762, 1.92, 9.043], [3.841, 1.92, 10.434], [3.841, 3.841, 0.696], [5.762, 3.841, 2.087], [5.762, 5.762, 3.478], [3.841, 5.762, 4.869], [3.841, 3.841, 6.26], [5.762, 3.841, 7.651], [5.762, 5.762, 9.043], [3.841, 5.762, 10.434]]}, "structure_after_relaxing": {"cell_A": [[7.682, 0.0, 0.0], [0.0, 7.682, 0.0], [0.0, 0.0, 11.075]], "symbols": ["Si", "Si", "Ge", "Si", "Ge", "Si", "Si", "Si", "Si", "Si", "Si", "Si", "Si", "Ge", "Si", "Si", "Ge", "Si", "Ge", "Si", "Si", "Si", "Si", "Si", "Si", "Ge", "Ge", "Ge", "Ge", "Ge", "Si", "Si"], "positions_A": [[0.004, 0.001, 0.683], [1.889, -0.02, 2.068], [1.917, 1.92, 3.451], [0.005, 1.936, 4.865], [0.007, -0.003, 6.252], [1.94, 0.004, 7.65], [1.914, 1.896, 9.023], [0.007, 1.907, 10.388], [0.027, 3.84, 0.651], [1.919, 3.86, 2.045], [1.892, 5.761, 3.428], [0.029, 5.745, 4.845], [0.005, 3.844, 6.205], [1.888, 3.838, 7.645], [1.917, 5.787, 9.018], [0.003, 5.776, 10.384], [3.837, -0.004, 0.689], [5.793, 0.004, 2.048], [5.765, 1.894, 3.474], [3.836, 1.886, 4.861], [3.834, 0.021, 6.273], [5.742, 0.0, 7.646], [5.768, 1.901, 9.028], [3.833, 1.936, 10.369], [3.811, 3.844, 0.655], [5.76, 3.836, 2.023], [5.791, 5.785, 3.45], [3.811, 5.799, 4.839], [3.839, 3.821, 6.224], [5.796, 3.842, 7.639], [5.765, 5.783, 9.023], [3.837, 5.745, 10.363]]}}, "superlattice_before_relaxing": {"cell_A": [[7.682, 0.0, 0.0], [0.0, 7.682, 0.0], [0.0, 0.0, 33.005]], "symbols": ["Si", "Si", "Si", "Si", "Si", "Si", "Si", "Si", "Si", "Si", "Si", "Si", "Si", "Si", "Si", "Si", "Si", "Si", "Si", "Si", "Si", "Si", "Ge", "Si", "Si", "Si", "Si", "Si", "Si", "Ge", "Si", "Ge", "Si", "Si", "Si", "Si", "Si", "Si", "Si", "Si", "Si", "Si", "Si", "Si", "Si", "Si", "Si", "Si", "Si", "Si", "Ge", "Si", "Ge", "Si", "Si", "Si", "Si", "Si", "Si", "Si", "Si", "Ge", "Si", "Si", "Ge", "Si", "Ge", "Si", "Si", "Si", "Si", "Si", "Si", "Ge", "Ge", "Ge", "Ge", "Ge", "Si", "Si", "Si", "Si", "Ge", "Si", "Si", "Si", "Si", "Si", "Ge", "Si", "Ge", "Si", "Si", "Ge", "Ge", "Ge"], "positions_A": [[0.007, 7.68, 0.692], [1.917, 0.0, 2.059], [1.917, 1.917, 3.415], [0.004, 1.916, 4.776], [0.004, 7.681, 6.138], [1.917, 0.003, 7.509], [1.92, 1.92, 8.88], [0.028, 1.918, 10.27], [0.004, 3.845, 0.687], [1.917, 3.841, 2.059], [1.921, 5.765, 3.41], [0.007, 5.765, 4.77], [0.028, 3.84, 6.117], [1.917, 3.838, 7.508], [1.897, 5.762, 8.858], [0.005, 5.766, 10.248], [3.834, 0.02, 0.713], [5.765, 0.004, 2.054], [5.765, 1.921, 3.42], [3.837, 1.916, 4.777], [3.837, 7.678, 6.143], [5.765, 7.662, 7.489], [5.761, 1.895, 8.902], [3.812, 1.917, 10.271], [3.837, 3.821, 0.708], [5.765, 3.837, 2.054], [5.761, 5.761, 3.414], [3.834, 5.765, 4.771], [3.813, 3.844, 6.122], [5.765, 3.863, 7.487], [5.786, 5.786, 8.878], [3.838, 5.765, 10.249], [0.007, 7.68, 11.62], [1.917, 0.0, 12.987], [1.917, 1.917, 14.343], [0.004, 1.916, 15.704], [0.004, 3.845, 11.615], [1.917, 3.841, 12.987], [1.921, 5.765, 14.338], [0.007, 5.765, 15.698], [3.834, 0.02, 11.641], [5.765, 0.004, 12.982], [5.765, 1.921, 14.348], [3.837, 1.916, 15.705], [3.837, 3.821, 11.636], [5.765, 3.837, 12.982], [5.761, 5.761, 14.342], [3.834, 5.765, 15.699], [0.004, 0.001, 17.075], [1.889, 7.662, 18.46], [1.917, 1.92, 19.843], [0.005, 1.936, 21.257], [0.007, 7.679, 22.644], [1.94, 0.004, 24.042], [1.914, 1.896, 25.415], [0.007, 1.907, 26.78], [0.027, 3.84, 17.043], [1.919, 3.86, 18.437], [1.892, 5.761, 19.82], [0.029, 5.745, 21.237], [0.005, 3.844, 22.597], [1.888, 3.838, 24.037], [1.917, 5.787, 25.41], [0.003, 5.776, 26.776], [3.837, 7.678, 17.081], [5.793, 0.004, 18.44], [5.765, 1.894, 19.866], [3.836, 1.886, 21.253], [3.834, 0.021, 22.665], [5.742, 0.0, 24.038], [5.768, 1.901, 25.42], [3.833, 1.936, 26.761], [3.811, 3.844, 17.047], [5.76, 3.836, 18.415], [5.791, 5.785, 19.842], [3.811, 5.799, 21.231], [3.839, 3.821, 22.616], [5.796, 3.842, 24.031], [5.765, 5.783, 25.415], [3.837, 5.745, 26.755], [0.004, 0.001, 28.15], [1.889, 7.662, 29.535], [1.917, 1.92, 30.918], [0.005, 1.936, 32.332], [0.027, 3.84, 28.119], [1.919, 3.86, 29.513], [1.892, 5.761, 30.896], [0.029, 5.745, 32.312], [3.837, 7.678, 28.156], [5.793, 0.004, 29.515], [5.765, 1.894, 30.941], [3.836, 1.886, 32.328], [3.811, 3.844, 28.123], [5.76, 3.836, 29.491], [5.791, 5.785, 30.917], [3.811, 5.799, 32.306]]}, "superlattice_after_relaxing": {"cell_A": [[7.682, 0.0, 0.0], [0.0, 7.682, 0.0], [0.0, 0.0, 33.005]], "symbols": ["Si", "Si", "Si", "Si", "Si", "Si", "Si", "Si", "Si", "Si", "Si", "Si", "Si", "Si", "Si", "Si", "Si", "Si", "Si", "Si", "Si", "Si", "Ge", "Si", "Si", "Si", "Si", "Si", "Si", "Ge", "Si", "Ge", "Si", "Si", "Si", "Si", "Si", "Si", "Si", "Si", "Si", "Si", "Si", "Si", "Si", "Si", "Si", "Si", "Si", "Si", "Ge", "Si", "Ge", "Si", "Si", "Si", "Si", "Si", "Si", "Si", "Si", "Ge", "Si", "Si", "Ge", "Si", "Ge", "Si", "Si", "Si", "Si", "Si", "Si", "Ge", "Ge", "Ge", "Ge", "Ge", "Si", "Si", "Si", "Si", "Ge", "Si", "Si", "Si", "Si", "Si", "Ge", "Si", "Ge", "Si", "Si", "Ge", "Ge", "Ge"], "positions_A": [[0.008, 7.679, 0.683], [1.916, 0.005, 2.051], [1.918, 1.916, 3.414], [0.002, 1.915, 4.769], [0.004, 7.681, 6.132], [1.917, 0.003, 7.503], [1.92, 1.919, 8.875], [0.028, 1.916, 10.265], [0.005, 3.844, 0.692], [1.921, 3.835, 2.055], [1.922, 5.765, 3.4], [0.009, 5.765, 4.764], [0.028, 3.84, 6.109], [1.917, 3.837, 7.502], [1.897, 5.762, 8.853], [0.004, 5.766, 10.242], [3.834, 0.021, 0.704], [5.767, -0.002, 2.046], [5.764, 1.92, 3.41], [3.839, 1.916, 4.771], [3.837, 7.677, 6.137], [5.765, 7.661, 7.483], [5.761, 1.894, 8.897], [3.812, 1.916, 10.268], [3.838, 3.822, 0.701], [5.762, 3.843, 2.049], [5.761, 5.762, 3.412], [3.833, 5.765, 4.765], [3.813, 3.843, 6.116], [5.765, 3.862, 7.48], [5.785, 5.785, 8.873], [3.838, 5.765, 10.245], [0.007, 7.679, 11.617], [1.915, -0.002, 12.985], [1.912, 1.921, 14.332], [0.009, 1.921, 15.704], [0.003, 3.844, 11.605], [1.913, 3.843, 12.977], [1.916, 5.76, 14.335], [0.001, 5.76, 15.699], [3.833, 0.019, 11.64], [5.766, 0.005, 12.981], [5.769, 1.925, 14.346], [3.831, 1.939, 15.684], [3.837, 3.821, 11.631], [5.768, 3.836, 12.972], [5.765, 5.757, 14.332], [3.838, 5.742, 15.679], [0.004, 0.001, 17.061], [1.885, 7.662, 18.456], [1.916, 1.918, 19.846], [0.005, 1.935, 21.261], [0.007, 7.679, 22.65], [1.94, 0.004, 24.048], [1.914, 1.895, 25.422], [0.007, 1.905, 26.787], [0.028, 3.84, 17.056], [1.921, 3.86, 18.443], [1.891, 5.763, 19.822], [0.029, 5.747, 21.24], [0.005, 3.844, 22.6], [1.887, 3.838, 24.044], [1.917, 5.788, 25.417], [0.004, 5.779, 26.782], [3.837, 7.678, 17.077], [5.796, 0.004, 18.435], [5.765, 1.892, 19.868], [3.836, 1.883, 21.257], [3.834, 0.022, 22.672], [5.742, 0.001, 24.044], [5.768, 1.9, 25.427], [3.833, 1.936, 26.767], [3.811, 3.844, 17.051], [5.758, 3.836, 18.42], [5.792, 5.788, 19.844], [3.81, 5.802, 21.234], [3.838, 3.82, 22.62], [5.797, 3.842, 24.038], [5.765, 5.784, 25.422], [3.837, 5.746, 26.762], [0.005, 0.001, 28.163], [1.891, 7.662, 29.55], [1.916, 1.927, 30.929], [0.006, 1.925, 32.35], [0.028, 3.841, 28.12], [1.916, 3.861, 29.515], [1.891, 5.754, 30.906], [0.03, 5.756, 32.329], [3.837, 7.679, 28.166], [5.791, 0.004, 29.53], [5.766, 1.902, 30.952], [3.836, 1.92, 32.342], [3.811, 3.845, 28.128], [5.764, 3.836, 29.492], [5.793, 5.779, 30.928], [3.811, 5.766, 32.319]]}, "run_times": ["r²SCAN+rVV10 relaxation of a strained layer in VASP, 2 runs (32 atoms): 487 to 845 s each on 16 vCPUs (AMD EPYC).", "r²SCAN and HSE06 levels of a strained layer in VASP, 2 runs (32 atoms): 764 to 1,173 s each on 16 vCPUs (AMD EPYC).", "r²SCAN levels of a strained layer, without and with spin–orbit coupling, in VASP, 2 runs (32 atoms): 397 to 536 s each on 16 vCPUs (Intel Xeon).", "r²SCAN relaxation of the superlattice in VASP (96 atoms): 192 s on 60 vCPUs (Intel Xeon)."]}